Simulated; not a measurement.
{"formula": "RaOs2F12", "space_group": "P-1", "property": "band gap", "method": {"name": "HSE06, without phonons or spin–orbit coupling", "program": "dft", "known_error": "In our one test on a magnet of a 4d or 5d metal HSE06's gap was about 2 eV wider than the measured one, and in 44 magnetic insulators of 3d metals it missed by 0.7 eV on average."}, "notes": ["Whether the gap is direct is judged in the zone of the magnetic cell, which is twice as large as the crystal's primitive cell and folds its bands.", "Excitations within a partly filled d shell can absorb light far below this gap.", "Spin–orbit coupling, which is left out, may change this gap.", "The remaining notes are on the crystal's structure and ground state.", "Nearly all the compounds of Ra from which the hull is built are copies of like elements' compounds, so a missing competing phase is likelier than usual.", "The magnetic orders were compared without spin–orbit coupling, which is strong on Os, and can change which is lowest.", "r²SCAN+rVV10 can choose the wrong magnetic order, or give one to a crystal that really has none."], "caution": "The crystal's structure or ground state is in some doubt; see the notes after the results.", "structure": {"cell": {"a": 4.975, "b": 4.976, "c": 8.872, "alpha": 92.98, "beta": 102.15, "gamma": 96.65}, "sites": [["Ra", "1a", 0, 0, 0], ["Os", "2i", 0.314, 0.394, 0.7205], ["F", "2i", 0.0305, 0.8262, 0.3082], ["F", "2i", 0.1595, 0.675, 0.621], ["F", "2i", 0.2265, 0.5346, 0.9106], ["F", "2i", 0.3338, 0.3918, 0.2245], ["F", "2i", 0.3953, 0.2421, 0.5446], ["F", "2i", 0.464, 0.112, 0.8432]], "relaxed_in": "r²SCAN+rVV10", "starting_structure": "a guess, made by putting other elements into another crystal's structure, with its cell estimated from like compounds, by learned potentials and a fit to DFT's volumes"}, "values": {"band_gap_eV": 3.68, "gap_type": "indirect, but nearly direct", "least_direct_gap_eV": 3.7, "band_gap_with_spin_orbit_eV": null}, "ground_state": {"method": "r²SCAN+rVV10", "program": "dft", "energy_above_hull_meV_per_atom": 0, "band_gap_eV": 2.14, "band_gap_with_spin_orbit_eV": 1.81, "magnetic_order": "antiferromagnetic"}, "notes_on_the_results": {"notes": ["HSE06 with spin–orbit coupling isn't set up here for magnets. The change that the coupling makes in r²SCAN+rVV10 would leave a gap of 3.35 eV, but what it does to this partly filled shell there needn't hold in HSE06.", "The remaining notes are on the crystal's structure and ground state.", "The crystal's relaxation moved far from the starting structure.", "The crystal's relaxation began in space group P1 with 15 atoms in the primitive cell, and ended within 0.03 Å of the higher symmetry of space group P-1.", "The ground state's band edges weren't searched for again with spin–orbit coupling, so its gap with that may be too wide."]}, "run_times": {"this_property": ["HSE06 single point with band energies (30 atoms, 12 k-points, bands at 3 k-points, spin-polarised): 32 s on 32 vCPUs (AMD EPYC)."]}}